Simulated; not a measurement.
{"formula": "ZnNi2Se3", "space_group": "P-3m1", "property": "electric field gradients and quadrupole couplings", "method": {"name": "r²SCAN", "program": "our DFT code", "known_error": "In our tests on 74 crystals, 83 quadrupole couplings of various elements lay typically 10% from the measured ones, and within 25% four times in five, though small ones can be far off."}, "notes": ["The gradients are for atoms at rest. Vzz is the tensor's principal value of largest size. A coupling is the size of eQVzz/h, for the isotope's tabulated quadrupole moment Q (Stone, IAEA, INDC(NDS)-0833, 2021). A site's number counts its element's sites in the structure's order."], "caution": "Some of these results are doubtful; see the notes after them.", "values": {"sites": {"Zn": {"Vzz_1e21_V_per_m2": -2.64, "asymmetry": 0.0, "Vzz_axis": "along c", "isotope": "67Zn", "quadrupole_coupling_size_MHz": 7.78, "highest_NQR_line_MHz": 2.33}, "Ni1": {"Vzz_1e21_V_per_m2": 0.52, "asymmetry": 0.0, "isotope": "61Ni", "quadrupole_coupling_size_MHz": 2.05, "highest_NQR_line_MHz": 1.02}, "Ni2": {"Vzz_1e21_V_per_m2": -3.34, "asymmetry": 0.01, "isotope": "61Ni", "quadrupole_coupling_size_MHz": 13.1, "highest_NQR_line_MHz": 6.55}, "Se": {"Vzz_1e21_V_per_m2": -5.45, "asymmetry": 0.43}}}, "structure": {"cell": {"a": 6.998, "c": 4.944}, "sites": [["Zn", "2d", "1/3", "2/3", 0.3425], ["Ni", "1a", 0, 0, 0], ["Ni", "3e", 0.5, 0, 0], ["Se", "6i", 0.1746, 0.8254, 0.7578]], "relaxed_in": "r²SCAN", "starting_structure": "a guess, made by putting other elements into a structure that a learned potential had relaxed, and scaling its cell"}, "ground_state": {"method": "r²SCAN", "program": "our DFT code", "energy_above_hull_meV_per_atom": 194, "magnetic_order": "none"}, "notes_on_the_results": {"notes": ["The gradient at Ni1 and Ni2 is less sure than the known error says. In our repeats of gradients over 0.3 × 10²¹ V/m² that passed our other checks, our DFT code's and VASP's sizes differed by over a quarter at 17 of 48 sites of Ni and 12 of 44 of Ir, against 4% of all others.", "At Ni1, Ni2 and Se, a coarser mesh of k-points may change the gradient by up to a quarter, or by 0.04 × 10²¹ V/m² where it is small."]}, "run_times": {"this_property": ["Our DFT code, r²SCAN single point with electric field gradients (12 atoms, 1,125 k-points): 13 s on 16 vCPUs (AMD EPYC).", "Our DFT code, r²SCAN single point with electric field gradients (12 atoms, 480 k-points): 35 s on 4 vCPUs (Intel Xeon).", "Together these used 5.8 vCPU-minutes."]}}